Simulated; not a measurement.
{"formula": "ThPt2B2C", "space_group": "I4/mmm", "property": "electric field gradients and quadrupole couplings", "method": {"name": "r²SCAN", "program": "dft", "known_error": "These runs use's own PAW data, which differ from the ground state's."}, "notes": ["The gradients are for atoms at rest. Vzz is the tensor's principal value of largest size. A coupling is the size of eQVzz/h, for the isotope's tabulated quadrupole moment Q (Stone, IAEA, INDC(NDS)-0833, 2021).", "Spin–orbit coupling is left out, which can move the gradients at and beside Th and Pt. In our tests it moved some heavy elements' by next to nothing, and Bi's in Bi₂Se₃ by over half.", "We haven't compared a gradient at Th and Pt with measurement, so the known error doesn't cover it."], "caution": "Some of these results are doubtful; see the notes after them.", "structure": {"cell": {"a": 3.826, "c": 10.919}, "sites": [["Th", "2a", 0, 0, 0], ["Pt", "4d", 0, 0.5, 0.25], ["B", "4e", 0, 0, 0.3635], ["C", "2b", 0, 0, 0.5]], "relaxed_in": "r²SCAN", "starting_structure": "a calculated one from the Materials Project"}, "values": {"sites": {"Th": {"Vzz_1e21_V_per_m2": 4.1, "asymmetry": 0.0, "isotope": "229Th", "quadrupole_coupling_size_MHz": 309, "highest_NQR_line_MHz": 92.6}, "Pt": {"Vzz_1e21_V_per_m2": 7.35, "asymmetry": 0.0, "Vzz_axis": "along c"}, "B": {"Vzz_1e21_V_per_m2": -1.58, "asymmetry": 0.0, "isotope": "11B", "quadrupole_coupling_size_MHz": 1.55, "highest_NQR_line_MHz": 0.773}, "C": {"Vzz_1e21_V_per_m2": -2.41, "asymmetry": 0.0}}}, "ground_state": {"method": "r²SCAN", "program": "dft", "energy_above_hull_meV_per_atom": 33, "magnetic_order": "none"}, "notes_on_the_results": {"notes": ["By Löwdin's projections in the DFT code, Pt's d orbitals hold 8.76 electrons, and dxy + dx²−y² − (dxz + dyz)/2 − dz² is −0.09, with z along the axis of Vzz. These counts move charge from anions to cations, so they compare only between sites with like neighbours, and to about 0.03 electron. A positive imbalance makes Vzz more positive, but uneven p orbitals, which aren't counted, often outweigh it.", "The gradient at Pt is what is left of large parts that cancel.", "At Th, B and C, a coarser mesh of k-points may change the gradient by up to a quarter, or by 0.04 × 10²¹ V/m² where it is small."]}, "run_times": {"this_property": ["r²SCAN single point with electric field gradients (6 atoms, 5,400 k-points): 30 s on 4 vCPUs (Intel Xeon).", "r²SCAN single point with electric field gradients on a coarser k-mesh as a check (6 atoms, 2,304 k-points): 56 s on 4 vCPUs (Intel Xeon).", "r²SCAN single point (6 atoms, 1,125 k-points): 9 s on 4 vCPUs (AMD EPYC).", "Together these used 6.3 vCPU-minutes."]}}